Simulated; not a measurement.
{"formula": "NaAuS4O14", "space_group": "P2_1/c", "property": "electric field gradients and quadrupole couplings", "method": {"name": "r²SCAN", "program": "dft", "known_error": "These runs use's own PAW data, which differ from the ground state's."}, "notes": ["The gradients are for atoms at rest. Vzz is the tensor's principal value of largest size. A coupling is the size of eQVzz/h, for the isotope's tabulated quadrupole moment Q (Stone, IAEA, INDC(NDS)-0833, 2021). A site's number counts its element's sites in the structure's order.", "Spin–orbit coupling is left out, which can move the gradients at and beside Au. In our tests it moved some heavy elements' by next to nothing, and Bi's in Bi₂Se₃ by over half.", "The remaining notes are on the crystal's structure and ground state.", "In our tests on compounds of Rh, Ir, Pd, Pt or Au with oxygen or a halogen, the gap in r²SCAN was typically 30 to 50% narrower than HSE06's, which may itself be too wide."], "caution": "Some of these results are doubtful; see the notes after them.", "values": {"sites": {"Na": {"Vzz_1e21_V_per_m2": 0.49, "asymmetry": 0.49, "isotope": "23Na", "quadrupole_coupling_size_MHz": 1.23, "highest_NQR_line_MHz": 0.641}, "Au": {"Vzz_1e21_V_per_m2": -8.99, "asymmetry": 0.45, "Vzz_axis": "at 55° to its shortest bond (to O)", "isotope": "197Au", "quadrupole_coupling_size_MHz": 119, "highest_NQR_line_MHz": 61.4}, "S1": {"Vzz_1e21_V_per_m2": 7.41, "asymmetry": 1.0, "isotope": "33S", "quadrupole_coupling_size_MHz": 12.4, "highest_NQR_line_MHz": 7.18}, "S2": {"Vzz_1e21_V_per_m2": 8.44, "asymmetry": 1.0, "isotope": "33S", "quadrupole_coupling_size_MHz": 14.2, "highest_NQR_line_MHz": 8.17}, "O1": {"Vzz_1e21_V_per_m2": 11.9, "asymmetry": 0.15, "isotope": "17O", "quadrupole_coupling_size_MHz": 7.37, "highest_NQR_line_MHz": 2.2}, "O2": {"Vzz_1e21_V_per_m2": 16.8, "asymmetry": 0.83, "isotope": "17O", "quadrupole_coupling_size_MHz": 10.4, "highest_NQR_line_MHz": 2.84}, "O3": {"Vzz_1e21_V_per_m2": 11.8, "asymmetry": 0.25, "isotope": "17O", "quadrupole_coupling_size_MHz": 7.28, "highest_NQR_line_MHz": 2.16}, "O4": {"Vzz_1e21_V_per_m2": 14.9, "asymmetry": 0.95, "isotope": "17O", "quadrupole_coupling_size_MHz": 9.24, "highest_NQR_line_MHz": 2.46}, "O5": {"Vzz_1e21_V_per_m2": 14.7, "asymmetry": 1.0, "isotope": "17O", "quadrupole_coupling_size_MHz": 9.08, "highest_NQR_line_MHz": 2.4}, "O6": {"Vzz_1e21_V_per_m2": 11.1, "asymmetry": 0.13, "isotope": "17O", "quadrupole_coupling_size_MHz": 6.88, "highest_NQR_line_MHz": 2.06}, "O7": {"Vzz_1e21_V_per_m2": 11.8, "asymmetry": 0.07, "isotope": "17O", "quadrupole_coupling_size_MHz": 7.28, "highest_NQR_line_MHz": 2.18}}}, "structure": {"cell": {"a": 5.423, "b": 12.017, "c": 9.883, "beta": 113.67}, "sites": [["Na", "2a", 0, 0, 0], ["Au", "2d", 0.5, 0, 0.5], ["S", "4e", 0.2857, 0.0357, 0.7403], ["S", "4e", 0.351, 0.2259, 0.5821], ["O", "4e", 0.0714, 0.0015, 0.7795], ["O", "4e", 0.1853, 0.1559, 0.6635], ["O", "4e", 0.1813, 0.1805, 0.0233], ["O", "4e", 0.2765, 0.538, 0.1128], ["O", "4e", 0.3229, 0.1497, 0.4529], ["O", "4e", 0.3784, 0.7387, 0.8148], ["O", "4e", 0.4493, 0.5481, 0.6482]], "relaxed_in": "r²SCAN", "starting_structure": "a measured one from the Crystallography Open Database"}, "ground_state": {"method": "r²SCAN", "program": "dft", "energy_above_hull_meV_per_atom": 0, "magnetic_order": "none"}, "notes_on_the_results": {"notes": ["By Löwdin's projections in the DFT code, Au's d orbitals hold 8.99 electrons, and dxy + dx²−y² − (dxz + dyz)/2 − dz² is −0.14, with z along the axis of Vzz. These counts move charge from anions to cations, so they compare only between sites with like neighbours, and to about 0.03 electron. A positive imbalance makes Vzz more positive, but uneven p orbitals, which aren't counted, often outweigh it.", "The gradient at Au is less sure than the known error says. Those of linear gold(I) were 11 to 38% too small, and those of square-planar gold(III) up to 1.9 mm/s off, most of all where the measured one is near zero.", "Where the asymmetry is near 1, Vzz's sign and axis say little."]}, "run_times": {"this_property": ["r²SCAN single point with electric field gradients (40 atoms, 72 k-points): 1.9 min on 4 vCPUs (Intel Xeon).", "r²SCAN single point (40 atoms, 72 k-points): 31 s on 16 vCPUs (AMD EPYC).", "Together these used 16 vCPU-minutes."]}}